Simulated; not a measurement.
{"what": "Modifying a surface, as before an etch: added H, on bare Nb(110)", "coverage": "18 H atoms in the cell, which is 19.6 per nm², or 3/2 for each (1×1) cell of the unreconstructed face", "series": "The coverage changes, through 1, 3, 4, 6, 9, 12, 18 and 24 in the cell.", "method": "Plane-wave PAW DFT in our DFT code, with a smooth cutoff centred on 570 eV, a shifted 3×4 mesh, a dipole correction, and Gaussian smearing of 0.2 eV, extrapolated to zero. Slabs and gases were relaxed in r²SCAN+rVV10. RPBE and rev-vdW-DF2 are single points on the r²SCAN+rVV10 structures and lattice, and of those only rev-vdW-DF2 has dispersion. The cell keeps the untreated lattice, so a modified layer can be strained. Energies have no zero-point, thermal or spin–orbit terms, and none is a barrier. Each slab's energy had a search for lower electronic states, spin-polarised ones included. Each gas is the lowest of a few shapes, in each functional's own lowest spin, which needn't be the measured ground state.", "starting_surface": "Nb₆₀, over 92.1 Å². The slab was cut from the bulk crystal, with 5 atomic layers. The lowest 2 are held at the bulk's places.", "search": "Basin hopping with short anneals, on the learned potentials PET-MAD-XS and PET-MAD-S (1.6), which have no spin, tried 29,958 structures, with the added atoms on the surface, in its bonds and beneath it. From the lowest, 200 more were tried on another learned potential. The lowest structures with other added elements were also tried here, first on a learned potential. The surface's own atoms could move, but none was added or lost. A structure didn't count if a molecule had come off (but for a hydride that hydrogen bonds hold), if two like added atoms had bonded, if one lay among the held atoms, or if it stood over 6 Å above the starting top. DFT calculated 20 of them and relaxed 19, with PET-MAD-S choosing the optimiser's steps. DFT ranked them without spin, apart from the few that had a search for lower states. The lowest in this cell needn't be the real surface's form, nor one that it can reach.", "known_errors": "This kind's check against measurements passed for structures, and missed for energies and levels. In r²SCAN+rVV10, 25 bond lengths of adatoms on metals, Si and Ge were off by a mean 1.3% (0.03 Å), and the commonest site was right in all 30 layers, though for I on Ni(100) the lowest structure was a rebuilt one, and not the measured overlayer. It overbound H, O, Cl and I on metals by a mean 12% of the bond to the free atom (0.41 eV in 14 cases, against a mark of 8%), and by 28% in the four with a halogen. On those 14, rev-vdW-DF2 erred by 12% and RPBE by 5%. They take the lowest calculated coverage, which can be below the measured one. In r²SCAN+rVV10, eight changes of a work function, ionisation energy or electron affinity were off by a mean 38% (0.51 eV, against a mark of 25%), and 11 of 12 measured signs were right. The largest error was 87% (2.6 eV), for O on diamond, where the search found a rebuilt layer that the real surface needn't have. Against nine measured enthalpies of reactions among main-group gases, the bare electronic energies were off by a mean 2% (0.16 eV) in r²SCAN+rVV10, 8% in RPBE, 5% in rev-vdW-DF2 and 2% in HSE06. Against four of tungsten's fluorides, which also lack spin–orbit coupling, r²SCAN+rVV10 overbound by a mean 7% (0.9 eV). Removal energies haven't been checked against measurements, and aren't etch rates. They can jump by several eV between coverages, with how well the hole heals. Of about 1,600 whose remaining atoms another calculation also reached, a fifth were over 10% lower with the rest in its lowest known form. RPBE's removal energies can be far below the others'. In one test each on Si, TiN and HfO₂, relaxing the slabs in RPBE at its own volume raised them by 1, 5 and 19% (up to 0.65 eV), which closed under a fifth of that difference. A second search, twice as hard and from another seed, ended over 0.05 eV a cell above or below the first in 3 of 78 plain overlayers, and in 33 of 76 rebuilt layers. Those 33 differed by a median 3% of the mean reaction energy (0.04 eV), and four by over 10%. On the same structures and one k-point, VASP differed from our DFT code by a mean 0.7% in both 173 reaction energies (0.01 eV) and 100 removal energies (0.03 eV). Lower structures can still have been missed. A rebuilt layer's shift of levels depends on the structure that its search ended in, which all the methods share. In 76 such layers a second search moved it by a mean 22% (0.24 eV) in r²SCAN+rVV10, and by up to 2 eV, with a change of sign. It moved 78 plain overlayers' shifts by a mean 4%, and seven of those by 0.05 to 0.5 eV.", "lowest_structure_in_r²SCAN+rVV10": "Back bonds broken in the cell: 0. Added atoms that lie beneath a neighbour: 6.", "reaction_energies_eV (negative is downhill)": [{"reaction": "1/2 H₂(g) → H(surface)", "mean_from_the_starting_surface": {"r²SCAN+rVV10": -0.9, "RPBE": -0.63, "rev-vdW-DF2": -0.76}, "methods_on_its_sign": "they agree", "mean_from_12_to_18_in_the_cell": {"r²SCAN+rVV10": -0.58, "RPBE": -0.29, "rev-vdW-DF2": -0.44}}, {"reaction": "H(g) → H(surface)", "mean_from_the_starting_surface": {"r²SCAN+rVV10": -3.23, "RPBE": -2.92, "rev-vdW-DF2": -3.19}, "methods_on_its_sign": "they agree"}], "taking_off_an_atom": {"about": "The energy to take one atom of the surface into the gas, alone or with ligands from within 5 Å. PET-MAD-S ranked up to 12 unlike atoms that have enough within that reach, mostly with only their own and the nearest others, and DFT relaxed what the easiest of those left behind. That had no further search, so each value is an upper bound on its reaction's energy in this cell. A lone atom was taken from a modified site. Bonds and moves are net changes, since a like atom can drop into the hole. Only these products were tried.", "from_this_surface": [{"leaves_as": "Nb(g)", "its_unpaired_electrons_in_r²SCAN+rVV10": 5, "energy_eV": {"r²SCAN+rVV10": 8.51, "RPBE": 7.81, "rev-vdW-DF2": 8.88}, "methods_on_the_sign": "they agree", "bonds_cut": {"Nb–Nb": 6, "Nb–H": 5}, "net_bonds_gained_by_the_rest": {"Nb–H": 1}, "atoms_tried": 2, "largest_move_of_the_rest_Å": 0.73}], "from_the_starting_surface": [{"leaves_as": "Nb(g)", "its_unpaired_electrons_in_r²SCAN+rVV10": 5, "energy_eV": {"r²SCAN+rVV10": 8.08, "RPBE": 7.62, "rev-vdW-DF2": 8.63}, "methods_on_the_sign": "they agree", "bonds_cut": {"Nb–Nb": 6}, "atoms_tried": 2, "largest_move_of_the_rest_Å": 0.13}]}, "the_modified_layer": {"about": "All in r²SCAN+rVV10, as means over each group. For the surface's own atoms, two numbers are the values before and after the modification. Bonds are judged by distance. A back bond joins two of the starting surface's atoms, other than H and terminal groups, and counts as broken once it's 25% longer or another atom has gone into it. ICOHP (more negative for a stronger covalent bond, and not a bond energy) and the bond order ICOBI come from our DFT code's own, still provisional projection, and compare only between bonds of the same elements. Bader's charges are left out where their basins are in doubt. Löwdin's depend on the projection, and show only trends.", "added_atoms": [{"atoms": "12 H, bonded to 3 Nb", "height_over_those_Å": 1.04, "Bader_charge_e": -0.58, "Löwdin_charge_e": -0.23, "H–Nb": {"length_Å": 2.025, "range_Å": [1.96, 2.1], "ICOHP_eV": -1.72, "ICOBI": 0.25}}, {"atoms": "6 H, bonded to 4 Nb, with at least one of those over 0.6 Å above it", "height_over_those_Å": -0.08, "Bader_charge_e": -0.69, "Löwdin_charge_e": -0.15, "H–Nb": {"length_Å": 1.906, "ICOHP_eV": -1.7, "ICOBI": 0.2}}], "lowest_and_highest_added_atom_over_the_starting_top_Å": [-0.5, 1.24], "mean_distance_to_the_nearest_like_added_atom_Å": {"H": 2.32}, "the_surface's_atoms": [{"atoms": "6 Nb, bonded to 1 H of the added atoms", "rise_Å": -0.04, "Bader_charge_e": [0.1, 0.21], "change_of_Löwdin_charge_e": 0.04, "back_bonds_an_atom": {"before": 8.0, "kept": 8.0}, "kept_back_bonds": {"to": "Nb", "length_Å": [2.835, 2.881], "ICOHP_eV": [-1.89, -1.77], "ICOBI": [0.473, 0.454]}}, {"atoms": "6 Nb, bonded to 4 H of the added atoms", "rise_Å": 0.19, "Bader_charge_e": [-0.1, 0.7], "change_of_Löwdin_charge_e": 0.31, "back_bonds_an_atom": {"before": 6.0, "kept": 6.0}, "kept_back_bonds": {"to": "Nb", "length_Å": [2.827, 2.88], "ICOHP_eV": [-2.13, -1.72], "ICOBI": [0.602, 0.487]}}, {"atoms": "6 Nb, bonded to 5 H of the added atoms", "rise_Å": 0.22, "Bader_charge_e": [-0.1, 0.81], "change_of_Löwdin_charge_e": 0.3, "back_bonds_an_atom": {"before": 6.0, "kept": 6.0}, "kept_back_bonds": {"to": "Nb", "length_Å": [2.827, 2.89], "ICOHP_eV": [-2.13, -1.59], "ICOBI": [0.602, 0.459]}}], "broken_back_bonds_in_the_cell": 0}, "levels_eV": {"work_function_before_and_after": {"r²SCAN+rVV10": [4.69, 4.37], "RPBE": [4.38, 4.17], "rev-vdW-DF2": [4.72, 4.53]}, "its_change": {"r²SCAN+rVV10": -0.32, "RPBE": -0.21, "rev-vdW-DF2": -0.19}}, "other_structures": {"others_that_r²SCAN+rVV10_relaxed_to_within_0.01_to_0.2_eV_a_cell": 11, "some_with_other_sites_or_bonds (which needn't be the next lowest)": [{"r²SCAN+rVV10_energy_above_this_one_eV_a_cell": 2.23, "added_atoms": "12 H bonded to 3 Nb; 6 H bonded to 2 Nb. Broken bonds of the surface's own: 0."}]}, "structure": {"about": "Relaxed in r²SCAN+rVV10, in Cartesian Å, and without its 36 deepest atoms.", "cell": [[10.925, 0.0, 0.0], [-3.973, 8.427, 0.0], [0.0, 0.0, 29.0]], "added": ["H -1.72 3.68 12.46", "H -1.23 6.49 12.46", "H 3.24 0.88 12.46", "H 3.74 3.68 12.46", "H 4.24 6.49 12.46", "H 8.71 0.88 12.46", "H 1.22 5.13 12.45", "H 6.18 2.32 12.45", "H 7.18 7.94 12.45", "H 6.68 5.13 12.45", "H 0.72 2.32 12.45", "H 1.71 7.94 12.45", "H 8.64 4.85 10.72", "H 8.14 2.04 10.72", "H -1.79 7.66 10.72", "H 3.17 4.85 10.72", "H 2.68 2.04 10.72", "H 3.67 7.66 10.72"], "others": ["Nb 7.38 3.61 11.44", "Nb 7.87 6.42 11.44", "Nb 1.42 0.80 11.44", "Nb 1.91 3.61 11.44", "Nb 2.41 6.42 11.44", "Nb 6.88 0.80 11.44", "Nb 5.46 7.79 11.41", "Nb -0.99 2.17 11.41", "Nb -0.50 4.98 11.41", "Nb 0.00 7.79 11.41", "Nb 4.47 2.17 11.41", "Nb 4.96 4.98 11.41", "Nb 5.95 2.83 9.01", "Nb 6.44 5.64 9.01", "Nb 10.91 0.02 9.01", "Nb 0.48 2.83 9.01", "Nb 0.98 5.64 9.01", "Nb 5.45 0.02 9.01", "Nb 3.98 7.02 8.95", "Nb 8.45 1.40 8.95", "Nb -1.98 4.21 8.95", "Nb -1.48 7.02 8.95", "Nb 2.99 1.40 8.95", "Nb 3.49 4.21 8.95"]}, "run_times": ["r²SCAN+rVV10 relaxation of the starting surface in our DFT code, with other functionals' single points (60 atoms): 4,044 s on 16 vCPUs (Intel Xeon).", "r²SCAN+rVV10 relaxations of a gas in our DFT code, with other functionals' single points, 3 runs (1 to 2 atoms): 29 to 966 s each on 8 vCPUs (AMD EPYC).", "relaxations with the treatment undone, on the learned potential PET-MAD-S (1.6): 21 s on 32 vCPUs (AMD EPYC).", "r²SCAN+rVV10 relaxations of the surfaces that products leave behind, in our DFT code, with other functionals' single points, 2 runs (59 to 77 atoms): 915 to 1,306 s each on 32 vCPUs (AMD EPYC).", "basin hopping on the learned potentials PET-MAD-XS and PET-MAD-S (1.6), 2 runs (78 atoms): 1,519 to 2,109 s each on 16 vCPUs (Intel Xeon).", "random changes to structures, with no calculation: 6 s on 4 vCPUs (AMD EPYC).", "relaxations with a learned potential, and not DFT, 2 runs (78 atoms): 6 s each on one shared H100.", "r²SCAN+rVV10 relaxations of a coverage's candidates in our DFT code, with other functionals' single points (78 atoms): 3,214 s on 32 vCPUs (AMD EPYC)."]}